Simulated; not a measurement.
{"fragment": "RhCl", "formula": "RhCl", "covered_by": "Cl*, 6 in the cell, or 6.0 a nm²", "face": "Rh(111)", "about": "Part of a network of reactions for the thermal atomic layer deposition of Rh on itself. The slab was cut from the crystal at rev-vdW-DF2's lattice (a = 3.811 Å), and is 6.6 Å thick, with its lowest 50% of atoms held. In rev-vdW-DF2's tests of this slab with Cl, CO and an adatom, a finer k-mesh than the energies' moved an energy of adsorption by up to 0.01 eV (0.6%), a wider cell (where the site was the same) by 0.04 eV (2.1%), and more held layers by 0.06 eV (3.0%), where the percentages are of those energies' mean size. The clean slab has no moment in rev-vdW-DF2, but r²SCAN+rVV10 has a magnetic state that is 3 meV an atom lower, which isn't used.", "method": "Plane-wave PAW DFT in our DFT code. rev-vdW-DF2 made the structures and vibrations, from starts that learned potentials proposed, and r²SCAN+rVV10, optB88-vdW and RPBE are single points on those structures. optB88-vdW is close kin to rev-vdW-DF2, so their agreement shows little. RPBE has no dispersion, so it binds large fragments too weakly, to the slab and to each other. A star marks what is adsorbed. Energies are electronic, with no zero-point energy unless they say so. PET-MAD ran with D3 dispersion. The slab is Rh64, with its lowest 32 atoms held, in a cell of 1.01 nm² by 22.5 Å, with a dipole correction. Its k-mesh is 2×2 shifted for structures and 3×3 shifted for energies, which are extrapolated from a Gaussian smearing of 0.2 eV. Each energy had a search for lower electronic states. rev-vdW-DF2's also tested for a magnet, and the other methods have spin only where it found one. In a bond or a structure the slab's atoms are marked (s) and the layer's (l), and z is from the slab's highest atom under the layer alone. Atoms count as bonded within 1.22 times the sum of their covalent radii plus 0.1 Å, and hollows of different stacking aren't told apart. Wavenumbers are with the slab held still, so by the reduced mass the stretch of a bond to one of its atoms is too low, by up to about half where that atom is much the lighter. The layer is held still too, so the stretch of a heavy atom's bond to one of its light atoms can be several times too low. The layer's copies are spectators, and whatever the equation names is added to them. Every structure has that same count, which stay whole on the slab but are arranged anew, and its energy is taken against the layer alone, as its own search arranged it, which needn't be the lowest way. What is added can squeeze the spectators into the rest of a small cell, which can cost more than on a wide face at this coverage. Only a metal atom that is added, bare or in a complex, may bond to spectators, and not if one of its ligands is their like. Any other bond to one counts as another species, and so as another step. Whether such a layer would form, or last at a process's temperature, isn't tested here.", "the_layer_alone_in_rev-vdW-DF2": {"copies_by_their_bonds": {"Cl to 3 Rh": 4, "Cl to 2 Rh": 2}}, "known_errors": ["Against 9 binding energies of H, O and small molecules on Ru, Rh and Ir, derived from measurements, the mean absolute error was 0.33 eV (29% of the mean size) in rev-vdW-DF2, 0.49 (43%) in r²SCAN+rVV10, 0.33 (29%) in optB88-vdW and 0.29 (25%) in RPBE. In rev-vdW-DF2, all of them were too strong. RPBE's error is mostly that of NH₃ and two alkanes, which it binds too weakly or not at all. In rev-vdW-DF2, 7 differences between them of over 0.2 eV (0.61 on average) were 25% off, and 100% had the right sign. So rev-vdW-DF2 missed our pass mark (0.2 eV and 25%, with differences under 50% off and 85% right in sign). Trends between faces are barely tested. No measured case had a halogen, a precursor or a large ligand, or was on Mo or a compound.", "In all 26 whole reactions that were checked against tabulated enthalpies (of metal halides, carbonyls and RuO₄), all four methods put the way from the gaseous precursor to the film too far uphill, by a mean 1.6 to 1.9 eV a molecule (47% to 57% of the mean size). Their spread doesn't show this error, and how it's shared among the steps is unknown.", "That check is of clean faces. Among spectators only two values were checked, water's binding among O on Ru and CO's barrier to burning among O on Rh (with 0.44 of a layer, against the measured 0.5), and the mean absolute error was 0.18 eV (20% of the mean size) in rev-vdW-DF2, 0.33 (37%) in r²SCAN+rVV10, 0.18 (21%) in optB88-vdW and 0.27 (30%) in RPBE. These are too few for a pass.", "A lower arrangement may exist. A fragment that is no step's reactant has seldom had such a start.", "Of 161 random states and tops on covered faces, a search twice as long from another seed found one lower by over 0.1 eV for 29 (18%), by 1.12 eV at most, and only a higher one for 25. It found one for 1 of the 2 that had none.", "In 14 random cases with no spin in the narrower cells, VASP's r²SCAN+rVV10 gave the saddles' heights over their two ends within 0.008 eV of this program's on average (1.0% of their mean size), and 0.04 eV at worst."], "search": "The learned potential PET-MAD relaxed 56 starts, and then 32 changes to the lowest. Some were set aside, as it bonded to a spectator (50 starts). Another learned potential relaxed the lowest again. DFT relaxed 5 of the proposed structures.", "reaction": "Rh(solid) + HCl(g) → RhCl* + 0.5 H2(g)", "its_energy_eV": {"covered": {"rev-vdW-DF2": 1.02, "r²SCAN+rVV10": 1.07, "optB88-vdW": 0.87, "RPBE": 1.22, "range": "0.35 eV, 33% of their mean size (0.20 eV without RPBE)", "signs": "agree"}, "clean": {"rev-vdW-DF2": 0.24, "r²SCAN+rVV10": 0.11, "optB88-vdW": 0.12, "RPBE": 0.54}}, "rise_from_the_clean_face_eV": {"rev-vdW-DF2": 0.78, "r²SCAN+rVV10": 0.97, "optB88-vdW": 0.74, "RPBE": 0.68, "range": "0.29 eV, 37% of their mean size (0.23 eV without RPBE)", "signs": "agree"}, "in_rev-vdW-DF2": {"bonded": "Rh to 3 Rh", "bonded_on_the_clean_face": "Rh to 3 Rh; Cl to 1 Rh", "bonds_to_the_slab_Å": {"Rh1–Rh(s)": [2.4, 2.43, 2.64]}, "own_bonds_Å": {"Rh1–Cl2": 2.21}, "bader_charge_e": -0.08, "bader_charges_e": {"Rh1": 0.3, "Cl2": -0.38}, "work_function_eV": {"the_layer_alone": 5.45, "with_it": 5.99}, "wavenumbers_cm-1": "29 36 78 105 166 381", "to_the_nearest_spectators_Å": ["Rh1–Cl(l) 3.55", "Rh1–Cl(l) 3.56", "Rh1–Cl(l) 3.84"], "structure_Å": "Rh1 0.00 0.00 1.86; Cl2 0.67 0.16 3.95; Rh(s) 1.07 -0.98 -0.04; Rh(s) -0.35 1.45 -0.06; Rh(s) -1.66 -0.92 0.03; Cl(l) -3.08 -1.77 1.85; Cl(l) -2.52 2.52 1.99; Cl(l) 2.28 3.09 1.85"}, "doubts": ["Some of these results are doubtful; see the notes after them."], "notes_on_the_results": {"doubts": ["In rev-vdW-DF2 3 of 5 starts of RhCl* didn't stay as they were. The lowest of those bonded to a spectator, or changed or pushed off one, 0.30 eV below the given state, which may be short-lived."]}, "run_times": ["a search for a fragment's layers with the learned potential PET-MAD (80 atoms): 1,320 s on 16 vCPUs (AMD EPYC).", "anneals by molecular dynamics, and relaxations with a learned potential, and not DFT (70 atoms): 82 s on one shared H100.", "relaxations with a learned potential, and not DFT, 2 runs (70 to 72 atoms): 1 to 3 s each on one shared H100.", "rev-vdW-DF2 relaxation of a slab in our DFT code, 9 runs (70 to 72 atoms): 43 to 391 s each on 16 vCPUs (AMD EPYC, Intel Xeon).", "rev-vdW-DF2 single point on a slab in our DFT code, with a search for lower electronic states, 3 runs (70 to 72 atoms): 22 to 373 s each on 16 vCPUs (AMD EPYC, Intel Xeon).", "a search for a fragment's poses with the learned potential PET-MAD (66 atoms): 78 s on 16 vCPUs (AMD EPYC).", "a search for a fragment's poses among spectators with the learned potential PET-MAD (72 atoms): 214 s on 16 vCPUs (AMD EPYC).", "r²SCAN+rVV10 single point on a slab in our DFT code, with a search for lower electronic states, 2 runs (70 to 72 atoms): 106 to 161 s each on 16 vCPUs (AMD EPYC).", "optB88-vdW single point on a slab in our DFT code, with a search for lower electronic states, 2 runs (70 to 72 atoms): 35 to 40 s each on 16 vCPUs (AMD EPYC).", "RPBE single point on a slab in our DFT code, with a search for lower electronic states, 2 runs (70 to 72 atoms): 27 to 127 s each on 16 vCPUs (AMD EPYC, Intel Xeon).", "rev-vdW-DF2 force constants of an adsorbate by finite differences in our DFT code (72 atoms): 215 s on 16 vCPUs (Intel Xeon)."]}